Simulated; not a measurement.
{"formula": "MgHgSn2P4", "space_group": "I-4", "property": "point defect", "of": {"defect": "Li on Mg's site"}, "method": {"name": "DD-RSH-CAM supercell at one k-point, with the atoms held where r²SCAN+rVV10 left them after a search in PBEsol, and corrected for its size", "program": "VASP 6.6.1, with our DFT code for the band gap and the permittivities, and pydefect 0.10.1 for the correction", "known_error": "Four deep acceptors' levels were 0.4 to 1.2 eV deeper than measured."}, "notes": ["Charges from +1 to −1 were calculated, in a supercell of 48 atoms whose images lie 10.9 Å apart. There, at one mean-value k-point, away from Γ, VASP relaxed ten defect structures with PBEsol, and then, with r²SCAN+rVV10, the best at each charge that the defect held. A relaxation stops, often at its first step in the second functional, once it is predicted to gain under 4 meV more in the first or 8 meV in the second, and that gain is counted. One that runs out of steps may have up to 50 meV left. The size correction (after Kumagai and Oba) uses a static permittivity of 13.6 to 13.9 by axis.", "Only the nearest neighbours are listed, so longer bonds may be left out.", "A shallow level's depth isn't the hybrid's own, since the model takes its mass and permittivity from the study in r²SCAN.", "The remaining notes are on the crystal's structure and ground state.", "Without spin–orbit coupling, a narrow gap in r²SCAN+rVV10 of a compound of Sb, Te, Hg or Tl can be too wide as well as too narrow."], "caution": "Some of these results are doubtful; see the notes after them.", "structure": {"cell": {"a": 5.889, "c": 11.505}, "sites": [["Mg", "2a", 0, 0, 0], ["Hg", "2c", 0, 0.5, 0.25], ["Sn", "2b", 0, 0, 0.5], ["Sn", "2d", 0, 0.5, 0.75], ["P", "8g", 0.2457, 0.2527, 0.6237]], "relaxed_in": "r²SCAN+rVV10", "starting_structure": "a calculated one from the Open Quantum Materials Database"}, "values": {"host_band_gap_eV": 1.38, "stable_charges": [0, -1], "transition_levels": [{"charges": "0/-1", "above_valence_band_eV": 0.03, "below_conduction_band_eV": 1.35, "kind": "shallow acceptor"}]}, "ground_state": {"method": "r²SCAN+rVV10", "program": "our DFT code", "energy_above_hull_meV_per_atom": 43, "magnetic_order": "none"}, "notes_on_the_results": {"notes": ["VASP then ran DD-RSH-CAM on two of the defect's structures and on the perfect cell, with the atoms held. Those are the states that were stable in r²SCAN or might become so, and the hybrid hasn't tested any other charge. The valence-band top is the perfect cell's highest level, moved by r²SCAN's step from its k-point to the true top, and the gap of 1.4 eV is DD-RSH-CAM's by our DFT code. These values leave out spin–orbit coupling, which narrows the ground state's gap by 0.02 eV. DD-RSH-CAM's share of exact exchange falls from 100% at short range to 10% at long range, which is the inverse of the crystal's electronic permittivity, and is half way between at 0.4 Å.", "As the Fermi level rises through the gap, the defect's charge goes from 0 to −1. (0/−1) is shallow: no deeper state of its hole was found, and a hydrogen-like model with a calculated band mass of 0.44 free-electron masses binds it by roughly 0.031 eV. No positive state was found to be stable in the gap.", "Counting from the valence-band top, the study from r²SCAN+rVV10's energies, in HSE06's gap of 1.3 eV, has (0/−1) shallow, about 0.031 eV from the valence-band top by a hydrogen-like model.", "At a charge of −1, it has 4 P at 2.43 Å, where Mg had 4 P at 2.53 Å.", "In DD-RSH-CAM some of the charge is in a band at a charge of 0, so that state is left out.", "These further numbers aren't settled. A state at a charge of 0 isn't counted, since some of the charge is in a band. If it is counted, then by DD-RSH-CAM's own states, at 0 and −1, (0/−1) lies 0.21 eV above the valence-band top. The energy of so spread a hole depends on the cell. At its one k-point, the perfect crystal's highest filled level lies 0.15 eV below the valence-band top, and the hole gains up to 0.17 eV by exchange with itself."]}, "run_times": {"this_property": ["Our DFT code, r²SCAN DFPT permittivity and Born charges with their ground state (8 atoms, 128 k-points, 9×9×9 k-mesh for the density and further k-points of its own for the field's response): 1.8 min on 16 vCPUs (Intel Xeon).", "Our DFT code, RPA@r²SCAN dielectric matrix at one q-point with its ground state (8 atoms, 4 k-points, 832 empty bands, 150 eV screening cutoff): 16 s on 16 vCPUs (AMD EPYC).", "Our DFT code, DD-RSH-CAM single point (8 atoms, 75 k-points): 50 s on 16 vCPUs (AMD EPYC).", "Our DFT code, DD-RSH-CAM's screened stand-in single point with band energies (8 atoms, 75 k-points, bands at 1 k-point): 68 s on 16 vCPUs (AMD EPYC).", "Our DFT code, r²SCAN single point, 2 runs (8 atoms): 6 s (4×4×4 k-mesh) and 10 s (200 k-points) on 4 vCPUs (AMD EPYC).", "Our DFT code, r²SCAN single point with band energies, 2 runs (8 atoms, 4×4×4 k-mesh): 6 s (bands at 18 k-points) and 11 s (bands at 62 k-points) on 4 vCPUs (AMD EPYC).", "Our DFT code, HSE06 single point with band energies (8 atoms, 75 k-points, bands at 2 k-points): 27 s on 16 vCPUs (AMD EPYC 9R45).", "Our DFT code, r²SCAN single point with band energies (8 atoms, 5×5×5 k-mesh, bands at 4 k-points): 28 s on 4 vCPUs (AMD EPYC 7R43).", "Our DFT code, r²SCAN DFPT Γ-point phonons, permittivity and Born charges with their ground state (8 atoms, 128 k-points, 9×9×9 k-mesh for the density and further k-points of its own for the field's response): 85 s on 16 vCPUs (Intel Xeon).", "pydefect, finite-size charge corrections, 10 runs: 2 to 3 s each on 4 vCPUs (AMD EPYC), summing to 23 s.", "Its runs, timed or not, include those on the perfect crystal, and the semilocal search for the defect's structures."]}}